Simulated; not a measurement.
{"material": "amorphous SiO₂/largely crystalline HfO₂ with an oxide layer of 75% Pb and 25% Sr", "family": "dipole layers between amorphous silica and largely crystalline hafnia", "design": {"dopant": "Pb", "codopant": "Sr", "share": 25}, "added_cations_1e14_per_cm2": {"Pb": 5.44, "Sr": 1.81}, "method": "Learned potentials made this structure. NEP89 quenched the two films, and PET-MAD relaxed them, and then, with every mass set to 25 u, melted the middle of the stack at 5000 K, held it at 3200 K for 4.5 ps, cooled it to 1400 K in 9 ps and then to 100 K, and relaxed it. r²SCAN at 500 eV (PAW, Γ point, dipole correction) then relaxed it for up to 12 steps, towards 0.12 eV/Å. Atoms tagged 0 stayed where the potentials put them, and those tagged 2 moved as one body. The undoped stacks' and crystalline oxides' values were calculated beforehand in the DFT code, with the same PAW files. A threshold shift is the vacuum step of a blank, which is the same stack with a layer of HfO₂, less this stack's.", "check_against_measurements": "This method missed its check: for six elements, differences between mean shifts were 0.32 V off, where 0.25 was allowed and predicting no change gives 0.44. That supports a large change's direction, and not its size. The other quantities are unchecked. No measured shift was compared for Pb. Measured with Sr alone, in other stacks: the most negative of five caps of unknown dose (Kirsch et al., Applied Physics Letters, 2008), whose shifts were 0.25 to 0.6 V in size (Sivasubramani et al., VLSI Symposium 2007).", "limits": "There is no silicon channel, gate metal or fixed charge, and the layer was put at the interface by hand. The potentials have no explicit long-range electrostatics. PET-MAD's energies favour large dipoles more than r²SCAN's do, so it probably exaggerates differences between layers. The slab's free faces can set its gap. The melt's height is fixed by an assumed volume for each oxide, which the added thickness mostly repeats.", "note": "This is one small glass. Its step scatters from glass to glass by 0.6 to 1.2 V, depending on the layer, so only the mean of many is a prediction. A state's shares are as the DFT code divides it among the atoms, and another division would give other shares.", "zero_of_the_shifts": "The blank only adds HfO₂ to HfO₂, which should shift nothing, yet its vacuum step lies 0.26 ± 0.05 V from that of the stack with no layer, for an unknown cause. So the zero of these shifts is unsure by about that much, and those from the blank were mostly more negative than the measured ones.", "threshold_shift_of_all_cells_V": {"mean": -1.01, "standard_error": 0.082, "cells": 128, "mean_from_the_stack_with_no_layer": -0.745}, "r2SCAN": {"vacuum_step_hafnia_less_silica_eV": -1.531, "slab_gap_eV": 3.443, "highest_filled_state_shares": {"Si": 0.05, "O": 0.94, "Hf": 0.0, "Sr": 0.01, "Pb": 0.0}, "lowest_empty_state_shares": {"Si": 0.02, "O": 0.4, "Hf": 0.08, "Sr": 0.01, "Pb": 0.5}, "threshold_shift_V": -0.49, "largest_force_left_eV_per_angstrom": 0.042, "dopants": {"Pb": {"effective_coordination_number": 3.81, "oxygen_bond_angstrom": 2.364, "share_of_its_oxygens_on_Si": 0.37, "share_of_its_oxygens_on_Hf": 0.68}, "Sr": {"effective_coordination_number": 5.9, "oxygen_bond_angstrom": 2.544, "share_of_its_oxygens_on_Si": 0.46, "share_of_its_oxygens_on_Hf": 0.54}}, "Si_O_Si_bridges": 43, "oxygens_on_one_Si": 10, "O_O_bonds": 0}, "structure_from_the_learned_potentials": {"cell_angstrom": [10.5, 10.5, 29.0], "elements": "Si O O Si O O Si O O O O O O O O O O O Si Si O Si O O O O Si Si O O Si O O Si Si O Si O Si Si O O O O Si Si O O O O O O O Si Si O O O Si Si Si O O Si O O O Si O O O Si O Hf Hf O Hf O O O Hf O O Hf O O O O O O Hf Hf Hf O O O O Hf O Hf Hf O O Hf Hf O O Hf O Hf Hf O Hf O Hf O Hf O O O O O Hf O O Hf O O O Hf O O O O O O O O O O O Hf O Hf O O Sr Sr Pb O O Pb Pb Pb O O Pb O Pb O", "tags": "1101100101110010011011110110010001000101000001111001001000110110100010101112221221122122211212112222111212211222211211112211221211212112212211121111111111111111", "positions_angstrom": [[4.142, 9.992, 11.354], [3.244, 6.539, 9.742], [6.627, 9.704, 5.246], [9.403, 0.913, 13.058], [6.034, 6.473, 11.967], [6.718, 4.893, 7.44], [4.509, 2.993, 8.153], [5.9, 2.886, 8.975], [7.6, 8.615, 7.537], [0.185, 0.355, 12.194], [2.969, 8.015, 15.305], [7.043, 10.022, 9.888], [5.556, 5.339, 5.102], [1.045, 4.351, 5.763], [4.09, 9.785, 9.741], [8.348, 3.036, 8.103], [1.243, 9.675, 5.377], [7.253, 4.8, 10.046], [1.845, 6.22, 10.558], [0.204, 8.68, 6.153], [4.35, 8.595, 12.229], [6.93, 10.35, 11.477], [2.747, 0.122, 11.871], [0.774, 7.259, 9.891], [4.457, 6.346, 7.222], [7.619, 2.362, 15.502], [2.844, 7.986, 16.9], [7.862, 9.688, 6.322], [9.864, 2.401, 6.066], [1.412, 4.667, 10.262], [4.021, 10.445, 8.262], [7.293, 3.114, 5.654], [2.915, 6.08, 5.129], [0.724, 3.234, 9.73], [3.371, 5.82, 8.285], [4.822, 3.277, 6.573], [7.117, 3.914, 8.683], [8.051, 0.812, 12.117], [1.555, 5.878, 6.019], [7.276, 6.223, 10.852], [3.652, 4.265, 8.702], [3.831, 10.454, 5.142], [1.917, 5.953, 7.6], [3.85, 1.557, 8.352], [6.113, 4.17, 6.101], [1.353, 0.532, 11.083], [7.016, 7.36, 9.719], [8.138, 7.416, 16.537], [5.422, 0.445, 11.703], [1.891, 1.73, 5.995], [5.171, 9.845, 7.281], [1.59, 1.979, 10.426], [8.015, 0.734, 6.811], [0.844, 2.901, 6.499], [5.734, 7.873, 12.773], [9.223, 9.119, 5.644], [2.683, 10.059, 7.427], [0.941, 3.118, 8.113], [0.258, 8.675, 9.342], [7.705, 8.702, 9.166], [2.395, 0.167, 5.94], [1.807, 6.352, 12.166], [6.933, 8.922, 12.295], [8.362, 2.306, 6.632], [1.106, 9.879, 9.994], [4.749, 7.971, 5.223], [0.517, 7.113, 5.761], [4.431, 6.442, 5.608], [9.208, 8.779, 9.746], [0.293, 8.938, 7.76], [9.812, 3.216, 10.405], [5.069, 9.499, 5.682], [2.812, 6.485, 17.491], [6.684, 1.854, 19.737], [6.35, 8.305, 16.476], [3.748, 9.143, 22.078], [4.865, 7.395, 22.367], [6.23, 0.392, 23.839], [10.184, 0.113, 20.247], [3.746, 5.648, 22.079], [4.863, 0.394, 22.364], [6.892, 9.987, 15.945], [2.471, 3.538, 18.556], [7.528, 9.137, 23.468], [3.748, 2.146, 22.077], [10.204, 7.983, 19.624], [8.998, 5.641, 22.079], [6.274, 2.138, 21.881], [8.673, 0.388, 23.89], [2.829, 8.319, 19.771], [9.883, 5.165, 15.904], [2.28, 9.142, 23.472], [8.967, 5.1, 19.111], [3.424, 3.895, 23.891], [0.906, 4.12, 15.389], [8.671, 5.204, 14.346], [8.672, 3.886, 23.889], [4.862, 3.896, 22.365], [8.677, 7.389, 23.896], [7.525, 2.137, 23.465], [4.692, 9.036, 19.44], [7.786, 6.616, 19.605], [9.793, 2.42, 13.496], [2.277, 2.144, 23.467], [6.659, 3.44, 17.048], [0.981, 3.894, 23.841], [8.999, 9.137, 22.078], [1.248, 9.447, 19.636], [8.521, 4.347, 17.242], [10.117, 7.389, 22.37], [10.113, 3.889, 22.366], [1.028, 9.132, 21.888], [7.528, 5.638, 23.468], [5.184, 2.311, 18.219], [8.358, 9.149, 19.659], [3.429, 7.396, 23.898], [3.609, 2.27, 19.47], [10.25, 4.168, 20.227], [0.079, 7.092, 15.463], [7.667, 0.319, 20.314], [6.276, 9.135, 21.884], [6.236, 7.389, 23.841], [8.475, 0.748, 16.291], [5.637, 4.001, 15.444], [6.231, 3.892, 23.839], [2.277, 5.644, 23.471], [4.92, 0.512, 20.166], [1.024, 2.138, 21.883], [4.723, 3.889, 20.299], [10.043, 7.889, 17.268], [6.275, 5.639, 21.883], [2.282, 0.694, 19.271], [1.025, 5.638, 21.885], [10.371, 5.979, 17.872], [9.245, 0.036, 14.415], [3.423, 0.395, 23.889], [8.997, 2.136, 22.075], [6.563, 8.851, 18.572], [0.986, 7.388, 23.846], [0.982, 0.394, 23.84], [9.107, 9.628, 17.831], [6.006, 5.535, 19.713], [5.044, 7.238, 20.248], [10.113, 0.388, 22.366], [1.458, 8.774, 17.498], [5.644, 5.185, 17.818], [2.023, 5.739, 19.668], [10.193, 4.546, 12.285], [6.991, 3.602, 13.748], [4.277, 8.7, 17.431], [8.617, 6.325, 11.718], [0.195, 2.052, 18.914], [1.096, 1.954, 14.963], [1.615, 8.128, 13.62], [10.345, 1.44, 16.641], [7.351, 3.859, 19.611], [8.584, 7.502, 13.814], [5.971, 7.685, 14.376], [3.44, 4.57, 16.503], [7.692, 1.722, 17.984]]}, "structure_after_r2SCAN": {"cell_angstrom": [10.5, 10.5, 29.0], "elements": "Si O O Si O O Si O O O O O O O O O O O Si Si O Si O O O O Si Si O O Si O O Si Si O Si O Si Si O O O O Si Si O O O O O O O Si Si O O O Si Si Si O O Si O O O Si O O O Si O Hf Hf O Hf O O O Hf O O Hf O O O O O O Hf Hf Hf O O O O Hf O Hf Hf O O Hf Hf O O Hf O Hf Hf O Hf O Hf O Hf O O O O O Hf O O Hf O O O Hf O O O O O O O O O O O Hf O Hf O O Sr Sr Pb O O Pb Pb Pb O O Pb O Pb O", "tags": "1101100101110010011011110110010001000101000001111001001000110110100010101112221221122122211212112222111212211222211211112211221211212112212211121111111111111111", "positions_angstrom": [[4.081, 10.017, 11.315], [3.253, 6.562, 9.727], [6.627, 9.704, 5.246], [9.337, 0.949, 12.879], [6.029, 6.497, 11.901], [6.718, 4.893, 7.44], [4.509, 2.993, 8.153], [5.898, 2.89, 8.977], [7.6, 8.615, 7.537], [0.118, 0.389, 12.038], [2.912, 8.102, 14.977], [6.973, 10.053, 9.804], [5.556, 5.339, 5.102], [1.045, 4.351, 5.763], [4.048, 9.763, 9.719], [8.348, 3.036, 8.103], [1.243, 9.675, 5.377], [7.232, 4.812, 10.031], [1.849, 6.274, 10.535], [0.204, 8.68, 6.153], [4.275, 8.606, 12.142], [6.843, 10.398, 11.385], [2.691, 0.153, 11.828], [0.795, 7.364, 9.932], [4.457, 6.346, 7.222], [7.524, 2.398, 15.181], [2.796, 8.062, 16.566], [7.862, 9.688, 6.322], [9.864, 2.401, 6.066], [1.374, 4.743, 10.208], [4.021, 10.445, 8.262], [7.293, 3.114, 5.654], [2.915, 6.08, 5.129], [0.721, 3.286, 9.712], [3.371, 5.82, 8.285], [4.822, 3.277, 6.573], [7.117, 3.914, 8.683], [7.972, 0.88, 11.966], [1.555, 5.878, 6.019], [7.269, 6.253, 10.791], [3.652, 4.265, 8.702], [3.831, 10.454, 5.142], [1.917, 5.953, 7.6], [3.85, 1.557, 8.352], [6.113, 4.17, 6.101], [1.335, 0.609, 11.005], [6.993, 7.386, 9.671], [8.095, 7.472, 16.288], [5.344, 0.495, 11.638], [1.891, 1.73, 5.995], [5.171, 9.845, 7.281], [1.626, 2.079, 10.435], [8.015, 0.734, 6.811], [0.844, 2.901, 6.499], [5.66, 7.898, 12.674], [9.223, 9.119, 5.644], [2.683, 10.059, 7.427], [0.941, 3.118, 8.113], [0.241, 8.745, 9.339], [7.688, 8.732, 9.151], [2.395, 0.167, 5.94], [1.828, 6.37, 12.143], [6.841, 8.973, 12.201], [8.362, 2.306, 6.632], [1.1, 9.995, 9.881], [4.749, 7.971, 5.223], [0.517, 7.113, 5.761], [4.431, 6.442, 5.608], [9.187, 8.849, 9.75], [0.293, 8.938, 7.76], [9.805, 3.243, 10.372], [5.069, 9.499, 5.682], [2.792, 6.555, 17.134], [6.651, 1.949, 19.382], [6.296, 8.37, 16.243], [3.721, 9.248, 21.692], [4.838, 7.499, 21.98], [6.204, 0.496, 23.453], [10.16, 0.217, 19.879], [3.72, 5.753, 21.692], [4.836, 0.498, 21.978], [6.817, 10.053, 15.686], [2.43, 3.571, 18.089], [7.502, 9.242, 23.081], [3.721, 2.25, 21.69], [10.137, 8.078, 19.288], [8.972, 5.745, 21.692], [6.248, 2.242, 21.494], [8.646, 0.492, 23.503], [2.753, 8.366, 19.424], [9.839, 5.23, 15.638], [2.253, 9.246, 23.085], [8.9, 5.194, 18.805], [3.397, 4.0, 23.504], [0.832, 4.206, 15.012], [8.566, 5.237, 14.147], [8.646, 3.99, 23.502], [4.836, 4.001, 21.978], [8.651, 7.494, 23.509], [7.498, 2.241, 23.079], [4.596, 9.145, 19.11], [7.719, 6.723, 19.258], [9.741, 2.438, 13.34], [2.251, 2.248, 23.08], [6.612, 3.528, 16.692], [0.955, 3.999, 23.454], [8.973, 9.242, 21.692], [1.21, 9.537, 19.267], [8.494, 4.402, 16.957], [10.09, 7.494, 21.984], [10.086, 3.993, 21.979], [1.002, 9.237, 21.501], [7.501, 5.743, 23.081], [5.167, 2.413, 17.836], [8.287, 9.247, 19.353], [3.402, 7.501, 23.511], [3.577, 2.365, 19.06], [10.221, 4.247, 19.86], [0.022, 7.162, 15.161], [7.649, 0.439, 19.991], [6.249, 9.24, 21.497], [6.209, 7.494, 23.454], [8.408, 0.804, 15.998], [5.547, 4.037, 15.091], [6.205, 3.997, 23.452], [2.25, 5.749, 23.084], [4.896, 0.63, 19.792], [0.998, 2.242, 21.496], [4.633, 4.007, 19.903], [9.981, 7.971, 16.976], [6.249, 5.744, 21.496], [2.291, 0.74, 18.899], [0.999, 5.742, 21.498], [10.329, 6.059, 17.578], [9.174, 0.014, 14.189], [3.397, 0.5, 23.503], [8.97, 2.241, 21.688], [6.486, 8.968, 18.307], [0.959, 7.493, 23.459], [0.955, 0.498, 23.454], [9.054, 9.72, 17.518], [5.94, 5.646, 19.328], [4.983, 7.334, 19.872], [10.087, 0.493, 21.979], [1.412, 8.846, 17.152], [5.654, 5.326, 17.419], [1.972, 5.772, 19.259], [10.201, 4.609, 12.228], [6.916, 3.651, 13.412], [4.213, 8.782, 17.114], [8.64, 6.384, 11.592], [0.144, 2.141, 18.541], [1.096, 2.023, 14.681], [1.5, 8.244, 13.378], [10.294, 1.515, 16.316], [7.282, 3.973, 19.294], [8.535, 7.574, 13.648], [5.849, 7.708, 14.267], [3.389, 4.685, 16.014], [7.689, 1.836, 17.669]]}, "run_times": ["melt and quench of 2 cells with the learned potential PET-MAD, 64 runs (160 atoms): 2,044 to 4,398 s each on 4 vCPUs (AMD EPYC, Intel Xeon).", "r²SCAN relaxation, 128 runs (160 atoms): 132 to 1,260 s each on 16 vCPUs (AMD EPYC, Intel Xeon).", "HSE06 single point, 4 runs (160 atoms): 402 to 963 s each on 16 vCPUs (AMD EPYC, Intel Xeon)."]}